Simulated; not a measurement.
{"formula": "Ag3UBr2Cl6", "space_group": "C2/m", "property": "refractive index and optical absorption", "method": {"name": "r²SCAN+U by independent particles, moved to HSE06's gap, without excitons, local fields, phonons or spin–orbit coupling", "program": "dft", "known_error": "We have no test on magnets, and in our tests on 54 other crystals with direct gaps over 1.2 eV, it missed the refractive index measured below the gap by 3% on average."}, "notes": ["Spin–orbit coupling, which is left out, splits a partly filled f shell, and may change the gap and this spectrum markedly.", "The onsets share the error of HSE06's gap. We have no test on such magnets, and in our tests on four magnetic dioxides of actinides HSE06 missed the measured gap by 0.3 eV on average.", "Coordinates of k are in the reciprocal axes of the conventional cell.", "The remaining notes are on the crystal's structure and ground state.", "The ground state's moments on uranium are the spins alone, without the orbital moments that spin–orbit coupling brings. The real moments on uranium, and their order, may be quite different, or they may vanish.", "In our tests on UO₂, CeO₂ and CeF₃, the gap in r²SCAN+U was about 1 to 3 eV too narrow (against the measured gaps in Chen and Kaltsoyannis, J. Phys. Chem. C 126, 11426, 2022; Lukens et al., Chemical Science, 2023; and Itoh et al., Journal of Luminescence, 2009).", "With spin–orbit coupling a gap in r²SCAN+U is usually too narrow, so it needn't be nearer the real one than the gap without.", "r²SCAN+U can choose the wrong magnetic order, or give one to a crystal that really has none."], "caution": "The crystal's structure or ground state is in some doubt; see the notes after the results.", "structure": {"cell": {"a": 14.445, "b": 7.806, "c": 6.236, "beta": 100.93}, "sites": [["Ag", "2a", 0, 0, 0], ["Ag", "4f", 0.25, 0.25, 0.5], ["U", "2d", 0, 0.5, 0.5], ["Br", "4i", 0.1683, 0, 0.2464], ["Cl", "4i", 0.3746, 0, 0.7398], ["Cl", "8j", 0.0872, 0.2662, 0.7411]], "relaxed_in": "r²SCAN+U (U = 1 eV on uranium)", "starting_structure": "a calculated one from the Alexandria database"}, "values": {"refractive_index_at_long_wavelengths": 2.01, "electronic_permittivity": 4.04, "refractive_index_at_589_nm": 2.33, "refractive_index_at_589_nm_by_polarisation": {"at 30° from c": 2.13, "at 41° from a": 2.4, "along b": 2.44}, "birefringence_at_long_wavelengths": 0.122, "birefringence_at_589_nm": 0.308, "abbe_number": null, "onset_of_direct_absorption_at_1_per_μm_eV": 1.97, "onset_above_band_gap_eV": 0.09, "onset_of_direct_absorption_at_10_per_μm_eV": 2.99, "direct_absorption_at_589_nm_per_μm": 7.9, "efficiency_of_an_ideal_solar_cell_0.5_μm_thick_by_direct_absorption_percent": 22.4}, "ground_state": {"method": "r²SCAN+U", "program": "dft", "energy_above_hull_meV_per_atom": 34, "magnetic_order": "ferromagnetic", "kind_of_order_is_decided_in_this_method": false}, "notes_on_the_results": {"notes": ["Every transition is moved up by 1.02 eV, which makes the least direct gap 1.91 eV, as in HSE06. The band gap in HSE06 is 1.88 eV, and without phonons nothing is absorbed between the two.", "The transition across r²SCAN+U's least direct gap, at the zone-boundary point k = (1, 0, −0.5), is forbidden or nearly so: its Kane energy 2|p|²/m is under 0.01 eV. No transition at that point up to 3.0 eV higher has a mean Kane energy of 1 eV.", "The polarisations' onsets lie close together: their spread, from where one reaches 1 per μm to where all do, is 0.08 eV.", "Up to 9 eV, the mean ε₂, smoothed by 0.1 eV, has 6 peaks, of which the lowest in energy and the most prominent are 1.5 at 2.2 eV, 1.4 at 3.5 eV, 4.5 at 6.3 eV and 3.8 at 8.2 eV.", "Light of 589 nm lies above the direct gap, so the index there is the real part of a complex one, which we haven't tested and which can change fast with the wavelength. The mean index doesn't rise from 656 nm to 486, where it is 2.25 and 2.03, so it has no Abbe number.", "Sunlight (AM1.5G) offers 17.4 mA/cm² above the band gap of 1.88 eV, of which a film 500 nm thick on a mirror, with no reflection at its front, absorbs 15.4. With only the radiative loss of a perfect absorber with that gap, a film's efficiency would be 22.4%. That is as uncertain as the absorption near the edge.", "The shift exceeds the gap that it corrects, so the strength of the absorption near the edge is uncertain. Where that absorption is strong, the index is uncertain too, even at long wavelengths. In a magnet one shift for all transitions is crude, and those within an ion's own shell, which colour many such crystals, are missing. With uranium, spin–orbit coupling could lower the edge by anything from almost nothing to about 1.2 eV, and no value from this spectrum is corrected for that. If p, d or f levels of uranium form a band edge, spin–orbit coupling mixes them, which can brighten a weak or forbidden transition, though not one that parity forbids. r²SCAN+U misplaces the f levels of uranium, so the transitions from or to them are unreliable.", "The remaining notes are on the crystal's structure and ground state.", "The magnetic order is undecided, since the lowest states are too close to rank with confidence."]}, "run_times": {"this_property": ["HSE06 single point with band energies, 2 runs (12 atoms, 30 k-points, bands at 5 k-points, spin-polarised): 7.1 to 10 min each on 16 vCPUs (Intel Xeon).", "PBEsol+U single point, 2 runs (12 atoms, 9 k-points, spin-polarised): 6 to 16 s each on 4 vCPUs.", "PBEsol+U search for the lowest filling of the orbitals (12 atoms, 9 k-points, spin-polarised, light settings): 2.9 min on 4 vCPUs (Intel Xeon).", "r²SCAN+U single point with independent-particle optics, 2 runs (12 atoms, 144 k-points, spin-polarised): 90 s (1 k-point for the optics, 32 empty bands) and 13 min (74 empty bands, k·p interpolation between the k-points) on 16 vCPUs (Intel Xeon).", "Together these used 8.8 vCPU-hours."]}}